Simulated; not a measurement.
{"formula": "YRu2Ga2", "space_group": "I4/mmm", "property": "orbital make-up of the electronic states", "method": {"name": "r²SCAN, with Löwdin's projections of the states", "program": "our DFT code", "known_error": "In our tests on 61 crystals, our DFT code and VASP agreed within 0.05 eV on a centre and 1 point on a share nine times in ten, but another choice of orbitals often changes a share by 10 to 60% of itself, and typically moves a centre by 0.1 eV, or by 0.3 for an early metal's d and 0.7 for a metal's p."}, "notes": ["Our DFT code projects the states on free atoms' orbitals, made orthogonal by Löwdin's method, and our own script averages over energy, so counts and shares are approximate.", "A shell's centre is the mean energy of the middle 80% of its filled states, over all its element's atoms, and its marks are the means around their 10% and 90% points. Its count includes its share of the bonds, so a formally empty shell has one too.", "Energies are from the Fermi level, and states are counted down to −12 eV, or −17 for Y 4d, Ga 4s and Ga 4p. A shell may have gaps between its marks, so its centre is a mean and needn't be a level. Weight in a distant band can pull a mark far out, and the centre too.", "Densities of states are of both spins, and are converged to about 5%, except beside narrow peaks and in dips. Those at the Fermi level are averaged over about 0.1 eV, so beside a steep edge they take in its tail.", "The rest of the states lies in shells that aren't named, such as most elements' outer s, or in no orbital, as between the atoms. Most metals' empty p shells aren't projected on, so their neighbours' counts and shares take in part of that weight.", "The d shell of Y is wide enough to take in part of the neighbours' states, so its weight in the filled states and at the Fermi level can be too high.", "The remaining notes are on the crystal's structure and ground state.", "r²SCAN can give a metal moments that are too large, or that the real one lacks, and can choose the wrong order."], "caution": "The crystal's structure or ground state is in some doubt; see the notes after the results.", "structure": {"cell": {"a": 3.971, "c": 22.41}, "sites": [["Y", "4e", 0, 0, 0.1263], ["Ru", "4d", 0, 0.5, 0.25], ["Ru", "4e", 0, 0, 0.4333], ["Ga", "4c", 0, 0.5, 0], ["Ga", "4e", 0, 0, 0.3212]], "relaxed_in": "r²SCAN", "starting_structure": "a calculated one from the Alexandria database"}, "values": {"filled_shells": {"Y 4d": {"electrons_per_atom": 1.9, "centre_eV": -2.48, "lower_mark_eV": -6.3, "upper_mark_eV": -0.6}, "Ru 4d": {"electrons_per_atom": 7.4, "centre_eV": -2.26, "lower_mark_eV": -4.4, "upper_mark_eV": -0.8}, "Ga 4s": {"electrons_per_atom": 1.1, "centre_eV": -7.04, "lower_mark_eV": -9.0, "upper_mark_eV": -3.4}, "Ga 4p": {"electrons_per_atom": 2.1, "centre_eV": -3.09, "lower_mark_eV": -6.3, "upper_mark_eV": -0.9}}, "states_at_the_fermi_level_per_eV_per_atom": 0.46, "mean_states_per_eV_per_atom_in_ranges_from_the_fermi_level": {"−1.5 to 0 eV": 0.82, "−0.3 to 0 eV": 0.48, "0 to 0.3 eV": 0.47, "0 to 1.5 eV": 0.66}, "shares_at_the_fermi_level_percent": {"Ru 4d": 59, "Ga 4p": 20, "Y 4d": 12, "Ga 4s": 2, "the rest": 7}, "states_at_the_fermi_level_per_eV_per_atom_of_its_element": {"Y 4d": 0.28, "Ru 4d": 0.67, "Ga 4s": 0.024, "Ga 4p": 0.23}}, "ground_state": {"method": "r²SCAN", "program": "our DFT code", "energy_above_hull_meV_per_atom": 42, "magnetic_order": "ferromagnetic", "kind_of_order_is_decided_in_this_method": false}, "notes_on_the_results": {"notes": ["Within 1.5 eV of the Fermi level the density of states, per eV and atom and averaged over about 0.1 eV, is highest (1.43) at the lower end of that range. Within 1.5 eV of the Fermi level it is lowest (0.43) at the upper end of that range.", "The remaining notes are on the crystal's structure and ground state.", "The magnetic order is undecided, since the lowest states are too close to rank with confidence.", "The ground state leaves out spin–orbit coupling, which is strong on Ru, and can change or remove the moments, and with them the order and any gap."]}, "run_times": {"this_property": ["Our DFT code, r²SCAN single point with density of states (10 atoms, 9×9×9 k-mesh, 17×17×17 k-mesh for the density of states, spin-polarised): 83 s on 16 vCPUs (AMD EPYC)."]}}